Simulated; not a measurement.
{"title": "Dissociative adsorption, on bare cubic TaN(100), distorted: Sn(NMe₂)₄ dissociates at its bond to NMe₂", "sort": "dissociative adsorption", "process": "Steps of this sort occur in chemical vapour and atomic layer deposition. These molecules and this surface are one of many combinations that were calculated for comparison, and need not be a working process.", "equation": "Sn(NMe₂)₄ → Sn(NMe₂)₃* + NMe₂*", "notation": "A star marks what is bound to the surface. NMe₂ is dimethylamido.", "surface": "bare cubic TaN(100), distorted", "molecules": ["Sn(NMe₂)₄, tetrakis(dimethylamido)tin (TDMASn)"], "series": [{"series": "on several surfaces: Sn(NMe₂)₄ dissociates at its bond to NMe₂", "what_changes": "the surface", "here": "bare cubic TaN(100), distorted"}, {"series": "on bare cubic TaN(100), distorted: M(NMe₂)₄ dissociates at its bond to NMe₂", "what_changes": "the central atom M", "here": "Sn"}], "method": {"slab": "The slab was cut from the bulk crystal, with 3 atomic layers. The lowest is held at the bulk's places. The best arrangements from annealing with the learned potential PET-MAD-S were at most 0.01 eV lower in DFT. The cell has r²SCAN+rVV10's own lattice constants. Real cubic TaN has vacancies. This perfect, thin slab distorts, which lifts one top N in four and lowers the energy by about 0.17 eV for each top Ta. That pattern is this cell's, not a measured one, and an adsorbate can change it. For this record DFT relaxed all but the 32 held atoms of the slab's 96 (Ta₄₈N₄₈), in a periodic cell of 12.41 by 12.41 Å at 90° (1.54 nm²) that is 27.5 Å high.", "dft": "Plane-wave PAW DFT in our DFT code, with a cutoff of 510 eV (around which the plane waves fade out), a 3×3 mesh of k-points centred on Γ, Gaussian smearing of 0.2 eV and a dipole correction. Each gas is one molecule in a box, at the same cutoff. Structures were converged on r²SCAN+rVV10's own forces, to 0.03 eV/Å unless a doubt says otherwise, by our optimiser, in which a learned potential only chooses the next point. Each energy is then a single point with a search for lower electronic states, magnetic ones included. The values in rev-vdW-DF2 and RPBE are such single points on r²SCAN+rVV10's structures, and not those methods' own minima or saddles. RPBE has no dispersion term, so can put a state that dispersion binds, as it does a large adsorbed molecule, far too high.", "search": "Paths were searched with the potential PET-MAD (PET-MAD-S 1.6, learned from r²SCAN without spin), with D3(BJ) added. From 18 choices of reacting atoms it relaxed 224 poses with the bonds half made, tried to climb from 38 of them to saddles, and drove the bonds from 20 other starts, and found 9 paths, repeats included. The choices were of these sorts: with the molecule's Sn brought to an N atom bonded to five Ta, and its N to a Ta atom bonded to five N; over one Ta atom; with the molecule's Sn brought to a Ta atom bonded to five N, and its N to a Ta atom bonded to five N; with only the ligand brought to a Ta atom bonded to five N. A second learned potential made 177 further searches for saddles and relaxed 200 poses of the adsorbed gas. One of the lowest paths was then tried in DFT. A lower path, or another reaction altogether, may exist. Any barrier between the gas and the path's start wasn't searched for in DFT.", "warnings": "The optimiser's points go through the program's interface for dynamics, which can warn of a trajectory's energy whenever the search jumps to an unrelated structure. A real change of electronic state at a given structure shows against its single point, and is then listed as a doubt."}, "known_errors": ["This sort of step missed our check against measurements. Against 10 barriers from the gas to the dissociation of H₂, CH₄ and NH₃ on elemental metals, derived from experiments, r²SCAN+rVV10 was off by 0.34 eV on average (55% of their mean size), and too low in 9. Of 24 differences over 0.3 eV between those cases, r²SCAN+rVV10 had the right sign in 24, and was off by 0.26 eV (35%) on average. Most of the references are for a rigid face, where ours relaxes. That of H₂ on Ru is on the way in from the gas, where ours is a later saddle. No precursor was checked.", "In 97 random steps of this kind, searched with one potential, a second search with twice the tries found a path more than 0.1 eV lower, or one with no barrier, in 16, where barriers averaged 0.9 eV. Three slower ones hadn't ended, and neither search can find a mechanism that wasn't among its routes.", "On our structures, mostly of non-metals, VASP's single points repeated 133 of r²SCAN+rVV10's barriers to 0.008 eV on average (1% of their mean size), and 159 reaction energies to 0.012 eV (1%). A finer k-mesh moved such values by under 0.01 eV on average (under 1%), and by 0.17 eV at most.", "This face's energies depend on the slab's thickness. Molecules and reactions weren't tested so. ", "Energies are electronic ones, extrapolated to no smearing, with no zero-point, thermal or entropy terms and no spin–orbit coupling. They hold for this slab and coverage, and the slab's size wasn't varied for this case."], "doubts": ["Some of these results are doubtful; see the notes after them."], "reacting_bonds": {"site_and_mechanism": "with the molecule's Sn brought to a Ta atom bonded to five N, and its N to a Ta atom bonded to five N", "bonds_to_break": ["Sn97–N108"], "pairs_that_the_search_drew_together": ["Sn97–Ta74", "N108–Ta78"]}, "outcome": "No barrier was found along this path. DFT followed it downhill to the reacted state. It starts 0.45 eV below the reactants apart, with the gas's nearest atom 3.1 Å from one of the surface's.", "values": [{"quantity": "barrier from the path's start to its end", "definition": "No saddle was found, in r²SCAN+rVV10. The other methods didn't test that.", "eV": {"r²SCAN+rVV10": 0.0}}, {"quantity": "reaction energy", "definition": "The energy of the path's end less that of the reactants apart. It's negative where the step releases energy. The product is the minimum in which this path ends, and may not be the lowest.", "eV": {"r²SCAN+rVV10": -6.12, "rev-vdW-DF2": -5.61, "RPBE": -2.54}, "agreement": "The slab's 2 methods with dispersion agree on the sign, and span 0.51 eV, or 8% of r²SCAN+rVV10's value. RPBE, without dispersion, has the same sign as r²SCAN+rVV10."}, {"quantity": "reaction energy to the lowest product found", "definition": "The same equation's energy, to the lowest product of a separate search over sites and conformers, which a learned potential proposed and DFT relaxed. No path to that product was calculated. This case's series take this value. Its route or site, before it relaxed: with the molecule's Sn brought to a Ta atom bonded to five N, and its N to a Ta atom bonded to five N. In it Ta74 is bonded to N90, N86, N89, N58, N126 and N85; Ta79 is bonded to N108, N90, N91, N94, N95 and N63; Sn97 is bonded to N99, N126, N117 and Ta75; N108 is bonded to C109, C107 and Ta79.", "eV": {"r²SCAN+rVV10": -6.38, "rev-vdW-DF2": -5.81, "RPBE": -2.84}, "agreement": "The slab's 2 methods with dispersion agree on the sign, and span 0.57 eV, or 9% of r²SCAN+rVV10's value. RPBE, without dispersion, has the same sign as r²SCAN+rVV10."}], "notes": ["In rev-vdW-DF2 the atoms' moments differ much from r²SCAN+rVV10's in the surface before the step and the path's end.", "In RPBE the atoms' moments differ much from r²SCAN+rVV10's in the surface before the step and the path's end."], "states": {"about": "All of these are r²SCAN+rVV10's, unless a key names another method. An atom's number is its place in the cell, and a bonded neighbour is any atom within about 1.3 times the sum of the covalent radii, which at a saddle can be a mere contact. Energies count from the surface before the step, with any arriving gas far away. Atoms' moments are Hirshfeld's. Where a molecule has no bound empty level, its LUMO is a state of its box. A d band's centre is taken from 10 eV below the Fermi level to 5 eV above. The dipole is the whole cell's, and is positive where its positive end is on top.", "in_order": [{"state": "the surface before the step", "is": "a minimum", "bonded_neighbours_Å": {"Ta74": "N58 2.12, N90 2.15, N89 2.19, N86 2.20, N85 2.38", "Ta78": "N62 2.13, N90 2.15, N89 2.21, N94 2.26, N93 2.32"}, "bader_charges_e": {"Ta74": 1.82, "Ta78": 1.81}, "moments_muB": {"cell": 0.12, "Ta74": -0.01, "Ta78": 0.02}, "work_function_eV": 3.34, "d_band_centres_from_the_fermi_level_eV": {"Ta74": -0.02, "Ta78": -0.01}, "dipole_e_Å": 0.33}, {"state": "the arriving gas", "is": "a molecule of SnC₈H₂₄N₄", "lengths_Å": {"Sn97–N108": 2.03}, "bonded_neighbours_Å": {"Sn97": "N117 2.03, N99 2.03, N126 2.03, N108 2.03", "N108": "C109 1.45, C107 1.45, Sn97 2.03"}, "bader_charges_e": {"Sn97": 2.14, "N108": -1.23}, "homo_lumo_gap_eV": {"r²SCAN+rVV10": 3.89}}, {"state": "the path's start", "is": "no minimum, but the point from which DFT's free relaxation began, as the potential's search placed it", "energy_eV": -0.45, "lengths_Å": {"Sn97–N108": 2.04, "Sn97–Ta74": 5.63, "N108–Ta78": 4.63}}, {"state": "the path's end", "is": "a minimum", "energy_eV": -6.12, "lengths_Å": {"Sn97–N108": 4.91, "Sn97–Ta74": 3.58, "N108–Ta78": 2.04}, "bonded_neighbours_Å": {"Ta74": "N89 2.18, N86 2.21, N90 2.23, N58 2.25, N85 2.29, N117 2.34", "Ta78": "N108 2.04, N90 2.15, N89 2.21, N93 2.28, N94 2.29, N62 2.34", "Sn97": "N126 2.05, N117 2.25, N99 2.28, Ta75 2.83", "N108": "C107 1.44, C109 1.45, Ta78 2.04"}, "bader_charges_e": {"Ta74": 2.03, "Ta78": 2.18, "Sn97": 1.23, "N108": -1.2, "sum over the atoms from the gas": -1.08}, "moments_muB": {"cell": 0.33, "Ta74": -0.01, "Ta78": 0.0, "Sn97": 0.0, "N108": 0.0}, "work_function_eV": 2.8, "dipole_e_Å": 0.79, "other_bonds_since_the_reactants": "Ta71–N99, Ta74–N117 and Ta75–Sn97 formed"}]}, "structures": {"about": "Positions in Å of the reacting groups and the atoms that hold them, with the vacuum along +z. The slab is periodic in its plane, so two bonded atoms may be printed a cell apart. The minima and saddles are r²SCAN+rVV10's.", "the path's start": "N58 11.02 7.59 8.14; N62 13.77 7.95 8.10; Ta71 7.73 10.88 10.19; Ta74 10.83 7.78 10.20; Ta75 10.90 10.80 10.17; Ta78 14.01 7.71 10.17; N85 9.33 6.18 10.51; N86 9.29 9.32 10.52; N89 12.39 6.22 10.51; N90 12.44 9.28 10.51; N93 15.54 6.18 10.50; N94 15.49 9.33 10.52; Sn97 11.67 7.27 15.73; C98 10.10 9.79 16.16; N99 11.22 9.21 15.45; C100 11.56 9.89 14.23; H101 9.17 9.80 15.57; H102 10.32 10.84 16.42; H103 9.91 9.25 17.09; H104 11.80 10.95 14.44; H105 10.74 9.89 13.49; H106 12.43 9.43 13.76; C107 13.76 5.69 14.24; N108 13.42 7.01 14.71; C109 14.58 7.77 15.15; H110 12.85 5.14 13.98; H111 14.32 5.09 14.98; H112 14.39 5.75 13.34; H113 15.27 7.92 14.31; H114 14.28 8.75 15.51; H115 15.15 7.27 15.95; C116 10.24 4.61 15.38; N117 10.37 5.96 14.87; C118 9.09 6.50 14.44; H119 9.84 3.95 14.60; H120 11.21 4.21 15.68; H121 9.56 4.53 16.24; H122 8.70 5.90 13.61; H123 9.21 7.53 14.08; H124 8.33 6.51 15.24; C125 12.49 8.15 18.48; N126 11.68 7.17 17.78; C127 11.69 5.89 18.46; H128 12.48 9.11 17.94; H129 13.54 7.84 18.60; H130 12.08 8.33 19.48; H131 11.06 5.17 17.95; H132 11.29 6.02 19.48; H133 12.70 5.46 18.56", "the path's end": "N58 10.86 7.58 8.11; N62 13.94 7.92 8.14; Ta71 7.68 10.86 10.33; Ta74 10.88 7.79 10.35; Ta75 10.97 10.88 10.25; Ta78 13.90 7.71 10.47; N85 9.28 6.16 10.32; N86 9.28 9.31 10.31; N89 12.32 6.18 10.66; N90 12.49 9.33 10.57; N93 15.57 6.17 10.30; N94 15.52 9.32 10.35; Sn97 10.13 10.22 12.87; C98 6.91 10.23 13.38; N99 7.97 10.90 12.61; C100 8.05 12.27 13.17; H101 5.94 10.71 13.18; H102 7.10 10.31 14.46; H103 6.82 9.18 13.10; H104 8.25 12.24 14.25; H105 7.10 12.80 13.00; H106 8.86 12.83 12.69; C107 14.44 6.37 13.19; N108 14.26 7.60 12.48; C109 14.73 8.72 13.27; H110 13.87 5.55 12.73; H111 14.08 6.44 14.23; H112 15.50 6.05 13.23; H113 15.82 8.71 13.41; H114 14.47 9.67 12.80; H115 14.27 8.71 14.27; C116 11.33 7.52 13.54; N117 10.29 7.99 12.60; C118 9.05 7.33 13.01; H119 11.48 6.44 13.42; H120 12.27 8.01 13.31; H121 11.04 7.72 14.58; H122 9.08 6.25 12.84; H123 8.18 7.73 12.45; H124 8.82 7.51 14.06; C125 9.49 9.62 15.90; N126 10.24 10.36 14.91; C127 11.49 10.86 15.44; H128 8.57 9.21 15.49; H129 9.21 10.27 16.75; H130 10.07 8.78 16.33; H131 12.05 11.41 14.68; H132 12.14 10.05 15.81; H133 11.32 11.54 16.29"}, "notes_on_the_results": {"doubts": ["The program warned of the electronic state or energy of the lowest product (changed order).", "The program warned of the electronic state or energy of the path's start (changed order, unconfirmed state).", "The program warned of the electronic state or energy of the path's end (changed order, unconfirmed state)."]}, "run_times": ["search for the step's paths with the learned potential PET-MAD and D3(BJ) (133 atoms): 8,107 s on 16 vCPUs (AMD EPYC).", "first guesses at the step's saddles with the learned potential PET-MAD and D3(BJ) (133 atoms): 948 s on 16 vCPUs (AMD EPYC).", "searches for saddles and their ends with a learned potential, and not DFT, 3 runs (133 atoms): 36 to 257 s each on one shared H100.", "turning groups about their bonds, with no energies: 3 s on 4 vCPUs (Intel Xeon).", "relaxations with a learned potential, and not DFT, 2 runs (133 atoms): 53 to 82 s each on one shared H100.", "checks of the proposed structures with the learned potential PET-MAD and D3(BJ), 2 runs (133 atoms): 35 to 269 s each on 8 vCPUs (Intel Xeon).", "r²SCAN+rVV10 relaxation in our DFT code, with the learned potential PET-MAD choosing the steps (96 atoms): 1,397 s on 16 vCPUs (Intel Xeon).", "a run of our DFT code that needed more memory (96 atoms): 2,501 s on 16 vCPUs (AMD EPYC 9755).", "r²SCAN+rVV10 single point in our DFT code, with a search for lower electronic states, 9 runs (96 to 133 atoms): 2,398 to 9,029 s each on 32 vCPUs (AMD EPYC, Intel Xeon).", "r²SCAN+rVV10 relaxation of a molecule in our DFT code, with the learned potential PET-MAD choosing the steps (37 atoms): 61 s on 16 vCPUs (Intel Xeon).", "r²SCAN+rVV10 single point of a molecule in our DFT code, with a search for lower electronic states (37 atoms): 39 s on 16 vCPUs (AMD EPYC).", "r²SCAN+rVV10 search for saddles and their ends in our DFT code, with the learned potential PET-MAD choosing the steps (133 atoms): 16,680 s on 32 vCPUs (Intel Xeon).", "r²SCAN+rVV10 relaxation in our DFT code, with the learned potential PET-MAD choosing the steps, 6 runs (133 atoms): 4,474 to 11,468 s each on 32 vCPUs (AMD EPYC, Intel Xeon).", "search for the lowest product with the learned potential PET-MAD and D3(BJ) (133 atoms): 979 s on 16 vCPUs (AMD EPYC).", "rev-vdW-DF2 single point in our DFT code, with a search for lower electronic states, 3 runs (96 to 133 atoms): 545 to 585 s each on 32 vCPUs (AMD EPYC, Intel Xeon).", "RPBE single point in our DFT code, with a search for lower electronic states, 3 runs (96 to 133 atoms): 833 to 2,850 s each on 32 vCPUs (AMD EPYC, AMD EPYC 9755, Intel Xeon).", "rev-vdW-DF2 single point of a molecule in our DFT code, with a search for lower electronic states (37 atoms): 21 s on 16 vCPUs (AMD EPYC).", "RPBE single point of a molecule in our DFT code, with a search for lower electronic states (37 atoms): 19 s on 16 vCPUs (AMD EPYC).", "r²SCAN+rVV10 force constants by finite differences in our DFT code (133 atoms): 30,658 s on 32 vCPUs (Intel Xeon).", "r²SCAN+rVV10 force constants by finite differences in our DFT code, 2 runs (37 to 96 atoms): 663 to 6,914 s each on 16 vCPUs (Intel Xeon, Intel Xeon 6975P-C)."]}